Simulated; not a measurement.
{"formula": "HfAl2", "space_group": "P6_3/mmc", "property": "optical response and colour of a metal", "method": {"name": "r²SCAN", "program": "dft", "known_error": "In our tests on 21 metals, its reflectance near 633 nm missed the measured one by 4 percentage points in the median, but by 19 to 28 in copper, TiN and AuAl₂, and in an earlier test by 38 in VN."}, "notes": ["The spectrum is that of independent particles, without local fields or spin–orbit coupling. The free electrons' damping isn't calculated, but taken as 0.1 eV. The transitions between bands are smeared by 0.1 eV, and their lifetimes, which would smooth peaks and dips, are left out.", "A reflectance is a flat surface's at normal incidence, and the colour is that of its mirror reflection in daylight. They and ε are means over polarisations. The film is free-standing and has that mean ε, and the sunlight is AM1.5G. The sphere is far smaller than the wavelength, and a value for a range is a mean over photon energy.", "The lowest plasmon is taken as the first energy at which ε₁ rises through zero with an ε₂ under 2, or under 5 if that zero is sharp. The strongest peak of energy loss can lie far higher. Over 8 eV ε₁ often grazes zero, so the plasmon can be many eV wide, and another zero could have counted. Its energy hasn't been tested against measurement."], "caution": "The crystal's structure or ground state is in some doubt; see the notes after the results.", "structure": {"cell": {"a": 5.232, "c": 8.645}, "sites": [["Hf", "4f", "1/3", "2/3", 0.0643], ["Al", "2a", 0, 0, 0], ["Al", "6h", 0.8292, 0.6584, 0.25]], "relaxed_in": "r²SCAN", "starting_structure": "a calculated one from the Materials Project"}, "values": {"unscreened_plasma_energy_of_free_electrons_eV": 2.38, "least_unscreened_plasma_energy_over_polarisations_eV": 2.26, "polarisation_of_plasmon_and_onset": "along c", "lowest_plasmon_eV": 17.35, "interband_onset_eV": null, "reflectance_percent": {"450 nm": 56, "550 nm": 56, "633 nm": 55, "650 nm": 55}, "permittivity_at_633_nm": {"ε1": 5.1, "ε2": 26}, "interband_ε2": {"0.5 eV": 64, "0.75 eV": 44, "1 eV": 41, "1.25 eV": 43, "1.5 eV": 31, "2 eV": 26, "3 eV": 22, "5 eV": 9.8}, "colour_CIELAB": {"L*": 79, "a*": -1, "b*": 0, "C*": 1}, "sunlight_absorbed_by_an_opaque_piece_percent": 41, "daylight_through_a_10_nm_film_percent": 17, "width_of_hyperbolic_range_eV": 0.0, "absorption_of_a_small_sphere_in_water_um2_per_um3": {"400 to 700 nm": 10, "700 to 1350 nm": 3.9}, "mean_interband_ε2_from_800_to_2500_nm": 43}, "ground_state": {"method": "r²SCAN", "program": "dft", "energy_above_hull_meV_per_atom": 0, "magnetic_order": "none"}, "notes_on_the_results": {"notes": ["The free electrons' plasma energy is 2.38 eV (2.3 across c and 2.6 along c). The plasmon is given for light polarised along c, where the crystal conducts best. That polarisation's ε₁ first rises through zero at 0.64 eV, but with an ε₂ of 51 that is too damped to count as a plasmon. The lowest zero that is sharp, or has little loss, is the plasmon at 17.35 eV.", "For light polarised along c, the ε₂ of the transitions between bands is already over 1 at 0.3 eV, the lowest energy that is looked at, so no onset is given. A clear window, in which it stays under 1 just above the plasmon, is looked for only where the plasmon lies under 5 eV.", "The absorption of a small sphere of it in water has no strong, clear peak between 0.5 and 5 eV, but rises to 53 μm² per μm³ by 5 eV. The sphere's plasmon needs ε₁ near −3.5 and a small ε₂.", "From 1.30 eV to 1.59 eV, ε₁ is negative for one polarisation and positive for another, and that is the widest of several such stretches. But to count as hyperbolic it has to be larger in size than ε₂ in both, and no such range is 0.05 eV wide. Within that stretch it comes nearest at 1.36 eV, where ε is 3.7 + 38i across c and −1.6 + 38i along c.", "The remaining notes are on the crystal's structure and ground state.", "Learned potentials relaxed some other structures of this formula and put them higher, and DFT didn't calculate them, so one may still be lower."]}, "run_times": {"this_property": ["r²SCAN single point with independent-particle optics (12 atoms, 405 k-points, 81 empty bands): 44 min on 4 vCPUs (AMD EPYC)."]}}